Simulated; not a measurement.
{"formula": "Pd3Cu3In2", "space_group": "Pmmm", "property": "orbital make-up of the electronic states", "method": {"name": "r²SCAN, with Löwdin's projections of the states", "program": "our DFT code", "known_error": "In our tests on 61 crystals, our DFT code and VASP agreed within 0.05 eV on a centre and 1 point on a share nine times in ten, but another choice of orbitals often changes a share by 10 to 60% of itself, and typically moves a centre by 0.1 eV, or by 0.3 for an early metal's d and 0.7 for a metal's p."}, "notes": ["Our DFT code projects the states on free atoms' orbitals, made orthogonal by Löwdin's method, and our own script averages over energy, so counts and shares are approximate.", "A shell's centre is the mean energy of the middle 80% of its filled states, over all its element's atoms, and its marks are the means around their 10% and 90% points. Its count includes its share of the bonds, so a formally empty shell has one too.", "Energies are from the Fermi level, and states are counted down to −12 eV, or −17 for In 5s and In 5p. A shell may have gaps between its marks, so its centre is a mean and needn't be a level. Weight in a distant band can pull a mark far out, and the centre too.", "Densities of states are of both spins, and are converged to about 5%, except beside narrow peaks and in dips. Those at the Fermi level are averaged over about 0.1 eV, so beside a steep edge they take in its tail.", "The rest of the states lies in shells that aren't named, such as most elements' outer s, or in no orbital, as between the atoms. Most metals' empty p shells aren't projected on, so their neighbours' counts and shares take in part of that weight.", "These states are calculated without spin–orbit coupling, which would split In 5p."], "values": {"filled_shells": {"Pd 4d": {"electrons_per_atom": 9.4, "centre_eV": -3.27, "lower_mark_eV": -5.0, "upper_mark_eV": -1.6}, "Cu 3d": {"electrons_per_atom": 9.8, "centre_eV": -2.92, "lower_mark_eV": -4.2, "upper_mark_eV": -1.9}, "In 5s": {"electrons_per_atom": 1.2, "centre_eV": -6.34, "lower_mark_eV": -8.8, "upper_mark_eV": -1.2}, "In 5p": {"electrons_per_atom": 2.2, "centre_eV": -4.06, "lower_mark_eV": -6.8, "upper_mark_eV": -0.8}}, "states_at_the_fermi_level_per_eV_per_atom": 0.27, "mean_states_per_eV_per_atom_in_ranges_from_the_fermi_level": {"−1.5 to 0 eV": 0.37, "−0.3 to 0 eV": 0.26, "0 to 0.3 eV": 0.33, "0 to 1.5 eV": 0.32}, "shares_at_the_fermi_level_percent": {"In 5p": 35, "Pd 4d": 23, "Cu 3d": 15, "In 5s": 5, "the rest": 22}, "states_at_the_fermi_level_per_eV_per_atom_of_its_element": {"Pd 4d": 0.17, "Cu 3d": 0.11, "In 5s": 0.056, "In 5p": 0.38}}, "structure": {"cell": {"a": 3.975, "b": 3.961, "c": 7.581}, "sites": [["Pd", "1a", 0, 0, 0], ["Pd", "1c", 0, 0, 0.5], ["Pd", "1f", 0.5, 0.5, 0], ["Cu", "1h", 0.5, 0.5, 0.5], ["Cu", "2s", 0.5, 0, 0.2538], ["In", "2r", 0, 0.5, 0.2503]], "relaxed_in": "r²SCAN", "starting_structure": "a calculated one from the Alexandria database"}, "ground_state": {"method": "r²SCAN", "program": "our DFT code", "energy_above_hull_meV_per_atom": 59, "magnetic_order": "none"}, "notes_on_the_results": {"notes": ["Within 1.5 eV of the Fermi level the density of states, per eV and atom and averaged over about 0.1 eV, is highest (1.14) at the lower end of that range. Within 1.5 eV of the Fermi level it is lowest (0.23) at −0.65 eV."]}, "run_times": {"this_property": ["Our DFT code, r²SCAN single point with density of states (8 atoms, 405 k-points, 2,601-point k-mesh for the density of states): 27 s on 16 vCPUs (AMD EPYC)."]}}